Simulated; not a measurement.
{"formula": "ZnAlON", "space_group": "Pca2_1", "property": "relaxed structure and formation energy", "method": {"name": "r²SCAN", "program": "dft", "known_error": "On compounds other than oxides and halides in our tests, it missed measured formation enthalpies by 0.06 eV per atom and volumes by 1.6% on average. Its competing phases and elements may have used any of our builds. Put on one zero, their energies agreed within 0.13 meV per atom in nine of ten, but about one magnetic run in fifty ended in another state."}, "notes": ["A learned potential took the relaxation's first steps, and DFT finished it. No distortion of lower symmetry was looked for, except any that an order of spins or orbitals brings, so the crystal may be unstable against one.", "The hull is built from a list of measured and predicted phases of these elements, in the same method. Most of those were relaxed by a learned potential and then loosely by DFT, which in a few left the potential's cell as it was.", "The formation energy is relative to hcp Zn, fcc Al, O₂ molecules and N₂ molecules.", "The gap in r²SCAN is typically 20 to 30% too narrow, by our tests."], "structure": {"cell": {"a": 5.477, "b": 6.311, "c": 5.097}, "sites": [["Zn", "4a", 0.0759, 0.1397, 0], ["Al", "4a", 0.0864, 0.6173, 0.0008], ["O", "4a", 0.0664, 0.1388, 0.4019], ["N", "4a", 0.0964, 0.6099, 0.3679]], "relaxed_in": "r²SCAN", "before_relaxation": {"source": "a calculated one from the Open Quantum Materials Database", "space_group": "Pca2_1", "cell": {"a": 5.483, "b": 6.343, "c": 5.099}, "sites": [["Zn", "4a", 0.0755, 0.1411, 0], ["Al", "4a", 0.0866, 0.6169, 0.0007], ["O", "4a", 0.0647, 0.139, 0.4036], ["N", "4a", 0.0967, 0.6087, 0.3677]]}}, "values": {"formation_energy_eV_per_atom": -1.686, "energy_above_hull_meV_per_atom": 9, "cohesive_energy_eV_per_atom": 4.86, "band_gap_eV": 2.74, "gap_is_direct": true, "least_direct_gap_eV": 2.74, "density_g_per_cm3": 4.61, "volume_Å3_per_atom": 11.01, "magnetic_order": "none", "dimensions_of_bonding": 3, "is_polar": true, "nearest_neighbours_Å": {"Al–O": 1.82, "Al–N": 1.87, "Zn–N": 1.96}, "neighbours": {"Zn": "1 N at 1.96 Å and 3 O (1 at 1.99, 1 at 2.02 and 1 at 2.05 Å) [ZnNO₃ tetrahedron, angles 104 to 116°]", "Al": "1 O at 1.82 Å and 3 N (2 at 1.87 and 1 at 1.88 Å) [AlON₃ tetrahedron]", "O": "1 Al at 1.82 Å and 3 Zn (1 at 1.99, 1 at 2.02 and 1 at 2.05 Å)", "N": "3 Al (2 at 1.87 and 1 at 1.88 Å) and 1 Zn at 1.96 Å"}, "shortest_distances_of_other_pairs_Å": {"Zn–Al": 3.02, "Al–Al": 3.1, "Zn–Zn": 3.18}, "lowest_mixture_of_other_formulas": [{"formula": "ZnAl2O4", "space_group": "Fd-3m", "share_of_atoms": 0.438, "formation_energy_eV_per_atom": -2.897, "structure_is_from": "the Materials Project"}, {"formula": "Zn3N2", "space_group": "Ia-3", "share_of_atoms": 0.312, "formation_energy_eV_per_atom": -0.029, "structure_is_from": "the Materials Project"}, {"formula": "AlN", "space_group": "P6_3mc", "share_of_atoms": 0.25, "formation_energy_eV_per_atom": -1.631, "structure_is_from": "the Materials Project"}], "energy_above_that_mixture_meV_per_atom": -2}, "notes_on_the_results": {"notes": ["Through its 3 O and 1 N, Zn shares corners with 6 Zn (Zn–O–Zn 103 to 109°) and 6 Al. Through its 1 O and 3 N, Al shares corners with 6 Zn and 6 Al (Al–N–Al 111 to 113°).", "The crystal lies 9 meV per atom above another structure of this formula, one from OQMD in space group Pmc2_1. That structure has a formation energy of −1.695 eV per atom and 11.0 Å³ per atom, and is listed with 8 atoms in its primitive cell. On its own mesh of k-points, that structure's gap is 2.5 eV in r²SCAN.", "No moments survive from a start with parallel spins.", "The band gap is direct, at Γ."]}, "run_times": {"relaxation_and_ground_state": ["The learned potential PET-MAD, first guess at the structure, which DFT may not use (16 atoms): 9 s on 4 vCPUs (AMD EPYC).", "r²SCAN single point, 2 runs (16 atoms): 14 s (54 k-points, spin-polarised) and 22 s (240 k-points) on 4 vCPUs (AMD EPYC).", "r²SCAN relaxation (16 atoms, 54 k-points, 4 steps): 12 s on 4 vCPUs (AMD EPYC).", "r²SCAN single point with band energies (16 atoms, 54 k-points, bands at 93 k-points): 9 s on 16 vCPUs (AMD EPYC).", "r²SCAN single point with band energies (16 atoms, 54 k-points, bands at 4 k-points): 11 s on 4 vCPUs (AMD EPYC).", "Together these used 6.9 vCPU-minutes."]}}